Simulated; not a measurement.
{"formula": "NiSbBO5", "space_group": "C2/c", "property": "infrared spectrum", "method": {"name": "r²SCAN+U (U = 2.4 eV on Ni), from the harmonic vibrations at Γ and the Born charges, with those charges from Berry phases, and with the electronic permittivity in HSE06", "program": "dft", "known_error": "In our tests of r²SCAN on 200 measured infrared and Raman lines of 41 crystals, half of the frequencies were within 1.6% and nine in ten within 7%, soft ones worst, but no intensity was compared with a measurement; none of those tests was on a magnet."}, "notes": ["In our tests HSE06's electronic permittivity was 5% below the measured one in MnO, and 7 to 25% below PBEsol+U's in four oxides.", "By symmetry, the optical modes are 9Ag + 12Bg, seen in Raman spectra alone; and 11Au + 13Bu, seen in infrared spectra alone.", "Only a few kinds of bond are examined in naming a mode's motion, so it may also stretch others.", "The lines are at their harmonic, transverse frequencies, and a negative one is imaginary. Stability away from Γ wasn't calculated. Intensities are areas, averaged over directions and for a mole of the formula as it's written. A relative one has the largest as 100, and is null where symmetry forbids the line. Brackets give the direction of the field that is absorbed. Only the main shares of the kinetic energy are given.", "The values leave out spin–orbit coupling.", "The remaining notes are on the crystal's structure and ground state.", "In our tests on oxides of divalent Mn or Ni, the gap in r²SCAN with a U was mostly too narrow, by up to 1.8 eV.", "r²SCAN+U can choose the wrong magnetic order, or give one to a crystal that really has none."], "caution": "Some of these results are doubtful; see the notes after them.", "values": {"infrared_active_lines": 24, "strongest_line_cm-1": null, "as_calculated_for_the_unstable_structure": {"strongest_line_cm-1": 874, "its_intensity_km_per_mol": 1229, "total_intensity_km_per_mol": 7022, "highest_polar_longitudinal_frequency_cm-1": 1036, "lines": [{"frequency_cm-1": -73, "symmetry": "Bg", "relative_intensity": null, "raman_active": true, "kinetic_energy": "Ni 80%, O 20%"}, {"frequency_cm-1": -66, "symmetry": "Bu (⊥ b)", "relative_intensity": 14, "raman_active": false, "kinetic_energy": "Ni 72%, O 18%"}, {"frequency_cm-1": 119, "symmetry": "Bu (⊥ b)", "relative_intensity": 6, "raman_active": false, "kinetic_energy": "Ni 53%, Sb 36%"}, {"frequency_cm-1": 138, "symmetry": "Bg", "relative_intensity": null, "raman_active": true, "kinetic_energy": "Ni 93%", "motion": "stretches Ni–O"}, {"frequency_cm-1": 156, "symmetry": "Au (∥ b)", "relative_intensity": 0, "raman_active": false, "kinetic_energy": "Sb 57%, O 36%"}, {"frequency_cm-1": 194, "symmetry": "Bu (⊥ b)", "relative_intensity": 10, "raman_active": false, "kinetic_energy": "Sb 61%, O 19%, Ni 17%"}, {"frequency_cm-1": 196, "symmetry": "Ag", "relative_intensity": null, "raman_active": true, "kinetic_energy": "Ni 56%, O 41%"}, {"frequency_cm-1": 202, "symmetry": "Bg", "relative_intensity": null, "raman_active": true, "kinetic_energy": "O 85%"}, {"frequency_cm-1": 224, "symmetry": "Bg", "relative_intensity": null, "raman_active": true, "kinetic_energy": "O 84%"}, {"frequency_cm-1": 231, "symmetry": "Bu (⊥ b)", "relative_intensity": 24, "raman_active": false, "kinetic_energy": "O 74%, Sb 16%"}, {"frequency_cm-1": 252, "symmetry": "Au (∥ b)", "relative_intensity": 0, "raman_active": false, "kinetic_energy": "Sb 51%, O 24%, Ni 24%"}, {"frequency_cm-1": 307, "symmetry": "Ag", "relative_intensity": null, "raman_active": true, "kinetic_energy": "O 68%, Ni 32%", "motion": "stretches Ni–O"}, {"frequency_cm-1": 318, "symmetry": "Bu (⊥ b)", "relative_intensity": 25, "raman_active": false, "kinetic_energy": "O 66%, Sb 31%"}, {"frequency_cm-1": 319, "symmetry": "Au (∥ b)", "relative_intensity": 5, "raman_active": false, "kinetic_energy": "Sb 61%, O 39%"}, {"frequency_cm-1": 325, "symmetry": "Au (∥ b)", "relative_intensity": 7, "raman_active": false, "kinetic_energy": "Sb 41%, Ni 37%, O 22%"}, {"frequency_cm-1": 344, "symmetry": "Bu (⊥ b)", "relative_intensity": 11, "raman_active": false, "kinetic_energy": "O 80%", "motion": "turns BO₄ groups"}, {"frequency_cm-1": 360, "symmetry": "Bg", "relative_intensity": null, "raman_active": true, "kinetic_energy": "O 89%"}, {"frequency_cm-1": 379, "symmetry": "Bg", "relative_intensity": null, "raman_active": true, "kinetic_energy": "O 87%"}, {"frequency_cm-1": 379, "symmetry": "Bu (⊥ b)", "relative_intensity": 25, "raman_active": false, "kinetic_energy": "O 70%, Sb 20%"}, {"frequency_cm-1": 416, "symmetry": "Ag", "relative_intensity": null, "raman_active": true, "kinetic_energy": "O 92%"}, {"frequency_cm-1": 416, "symmetry": "Au (∥ b)", "relative_intensity": 28, "raman_active": false, "kinetic_energy": "O 78%, Sb 17%"}, {"frequency_cm-1": 426, "symmetry": "Bu (⊥ b)", "relative_intensity": 3, "raman_active": false, "kinetic_energy": "O 93%", "motion": "turns BO₄ groups"}, {"frequency_cm-1": 430, "symmetry": "Bg", "relative_intensity": null, "raman_active": true, "kinetic_energy": "O 94%", "motion": "turns BO₄ groups"}, {"frequency_cm-1": 432, "symmetry": "Ag", "relative_intensity": null, "raman_active": true, "kinetic_energy": "O 99%", "motion": "bends BO₄ groups"}, {"frequency_cm-1": 493, "symmetry": "Au (∥ b)", "relative_intensity": 8, "raman_active": false, "kinetic_energy": "O 89%", "motion": "bends BO₄ groups"}, {"frequency_cm-1": 527, "symmetry": "Ag", "relative_intensity": null, "raman_active": true, "kinetic_energy": "O 93%", "motion": "stretches Ni–O"}, {"frequency_cm-1": 539, "symmetry": "Au (∥ b)", "relative_intensity": 43, "raman_active": false, "kinetic_energy": "O 88%", "motion": "stretches Ni–O and Sb–O"}, {"frequency_cm-1": 636, "symmetry": "Au (∥ b)", "relative_intensity": 14, "raman_active": false, "kinetic_energy": "O 94%", "motion": "stretches Ni–O"}, {"frequency_cm-1": 638, "symmetry": "Ag", "relative_intensity": null, "raman_active": true, "kinetic_energy": "O 99%", "motion": "stretches Ni–O and Sb–O"}, {"frequency_cm-1": 648, "symmetry": "Bg", "relative_intensity": null, "raman_active": true, "kinetic_energy": "O 100%", "motion": "stretches Sb–O"}, {"frequency_cm-1": 654, "symmetry": "Bg", "relative_intensity": null, "raman_active": true, "kinetic_energy": "O 99%", "motion": "stretches Sb–O"}, {"frequency_cm-1": 656, "symmetry": "Bu (⊥ b)", "relative_intensity": 4, "raman_active": false, "kinetic_energy": "O 87%", "motion": "bends BO₄ groups"}, {"frequency_cm-1": 691, "symmetry": "Au (∥ b)", "relative_intensity": 0, "raman_active": false, "kinetic_energy": "O 86%", "motion": "bends BO₄ groups"}, {"frequency_cm-1": 694, "symmetry": "Bu (⊥ b)", "relative_intensity": 17, "raman_active": false, "kinetic_energy": "O 75%, B 18%", "motion": "stretches Sb–O"}, {"frequency_cm-1": 695, "symmetry": "Ag", "relative_intensity": null, "raman_active": true, "kinetic_energy": "O 96%", "motion": "bends BO₄ groups"}, {"frequency_cm-1": 703, "symmetry": "Bg", "relative_intensity": null, "raman_active": true, "kinetic_energy": "O 72%, B 27%", "motion": "bends BO₄ groups"}, {"frequency_cm-1": 709, "symmetry": "Bu (⊥ b)", "relative_intensity": 49, "raman_active": false, "kinetic_energy": "O 90%", "motion": "stretches Sb–O"}, {"frequency_cm-1": 826, "symmetry": "Bu (⊥ b)", "relative_intensity": 93, "raman_active": false, "kinetic_energy": "B 67%, O 32%", "motion": "stretches B–O antisymmetrically"}, {"frequency_cm-1": 836, "symmetry": "Bg", "relative_intensity": null, "raman_active": true, "kinetic_energy": "B 80%, O 20%", "motion": "stretches B–O antisymmetrically"}, {"frequency_cm-1": 842, "symmetry": "Ag", "relative_intensity": null, "raman_active": true, "kinetic_energy": "B 86%", "motion": "stretches B–O antisymmetrically"}, {"frequency_cm-1": 874, "symmetry": "Au (∥ b)", "relative_intensity": 100, "raman_active": false, "kinetic_energy": "B 67%, O 31%", "motion": "stretches B–O antisymmetrically"}, {"frequency_cm-1": 884, "symmetry": "Bu (⊥ b)", "relative_intensity": 73, "raman_active": false, "kinetic_energy": "B 73%, O 26%", "motion": "stretches B–O antisymmetrically"}, {"frequency_cm-1": 888, "symmetry": "Ag", "relative_intensity": null, "raman_active": true, "kinetic_energy": "O 100%", "motion": "stretches B–O symmetrically"}, {"frequency_cm-1": 899, "symmetry": "Au (∥ b)", "relative_intensity": 11, "raman_active": false, "kinetic_energy": "O 84%", "motion": "stretches B–O"}, {"frequency_cm-1": 952, "symmetry": "Bg", "relative_intensity": null, "raman_active": true, "kinetic_energy": "B 56%, O 43%", "motion": "stretches B–O antisymmetrically"}]}}, "structure": {"cell": {"a": 6.263, "b": 7.943, "c": 7.098, "beta": 115.38}, "sites": [["Ni", "4e", 0, 0.3529, 0.25], ["Sb", "4a", 0, 0, 0], ["B", "4e", 0, 0.6845, 0.25], ["O", "4e", 0, 0.1056, 0.25], ["O", "8f", 0.1238, 0.2095, 0.6563], ["O", "8f", 0.1633, 0.4361, 0.9086]], "relaxed_in": "r²SCAN+U (U = 2.4 eV on Ni)", "starting_structure": "a calculated one from the Alexandria database"}, "ground_state": {"method": "r²SCAN+U", "program": "dft", "energy_above_hull_meV_per_atom": 137, "magnetic_order": "antiferromagnetic"}, "notes_on_the_results": {"notes": ["The second strongest line, at 826 cm⁻¹, is 93% as strong as the strongest, so a small error could make them change places. No line or strength counts as a value, since the structure is unstable.", "The Born charges, as means over directions and each element's atoms, are 2.40 for Ni, 4.82 for Sb, 2.77 for B and −2.00 for O. A line's dipole needn't follow from the mean Born charges, since their principal values run from 1.74 to 2.76 for Ni, from 2.29 to 3.34 for B and from −2.86 to −1.29 for O.", "An imaginary frequency means that in r²SCAN+U the crystal would distort along that vibration. Moving the atoms along the vibration at 73i cm⁻¹ would lower the space group to P-1."]}, "run_times": {"this_property": ["r²SCAN+U finite-difference Γ-point phonons with their ground state (16 atoms, 63 k-points, spin-polarised): 13 min on 16 vCPUs (Intel Xeon).", "r²SCAN+U single point with Berry-phase polarisation, 7 runs (16 atoms, 100 k-points, spin-polarised): 49 to 56 s each on 4 vCPUs (Intel Xeon), summing to 6.2 min.", "r²SCAN+U single point with Berry-phase polarisation, 21 runs (16 atoms, 100 k-points, spin-polarised): 9 to 35 s each on 16 vCPUs, summing to 8.3 min.", "HSE06 single point (16 atoms, 18 k-points, spin-polarised): 2.2 min on 16 vCPUs (Intel Xeon).", "HSE06 DFPT permittivity and Born charges with their ground state (16 atoms, 18 k-points, further k-points of its own for the field's response, spin-polarised): 5.8 min on 16 vCPUs (Intel Xeon).", "Together these used 8.3 vCPU-hours."]}}